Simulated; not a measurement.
{"series": "Light impurities in RuO₂, between the sites", "what_changes": "the guest", "about": "These values are gathered from the members' own records, and the series may have further members that aren't given here. A pair of members is compared in the methods that have both. The methods disagree on it if two put it in opposite orders, each by more than any stated margin, and it's otherwise too close to tell if one is within that margin. Signs are counted likewise. A percentage is null where the mean size is within the margin. Agreement between methods doesn't show that they're right.", "quantities": [{"quantity": "the static solution energy from the guest's element, in eV", "methods_and_checks": ["Calculated in VASP, in an ideal crystal, at r²SCAN's structures, which began from learned potentials' searches. The other methods are single points. We found no sound measurement for this sort of guest and host, so these values are unchecked."], "members": [{"member": "H", "note": "The guest's element is taken as H₂ gas. Its own record lists a doubt.", "r²SCAN": -0.26, "r²SCAN+rVV10": -0.27, "PBEsol": -0.21, "RPBE": -0.04}, {"member": "He", "note": "The guest's element is taken as He gas. Its own record lists a doubt.", "r²SCAN": 2.16, "r²SCAN+rVV10": 2.11, "PBEsol": 2.09, "RPBE": 2.32}, {"member": "B", "note": "The guest's element is taken as α-rhombohedral B. Its own record lists a doubt.", "r²SCAN": -2.07, "r²SCAN+rVV10": -2.01, "PBEsol": -1.54, "RPBE": -1.68}, {"member": "C", "note": "The guest's element is taken as diamond, which is not its standard state. Its own record lists a doubt.", "r²SCAN": 2.56, "r²SCAN+rVV10": 2.66, "PBEsol": 3.01, "RPBE": 2.68}, {"member": "N", "note": "The guest's element is taken as N₂ gas. Its own record lists a doubt.", "r²SCAN": 3.94, "r²SCAN+rVV10": 3.8, "PBEsol": 3.6, "RPBE": 4.15}, {"member": "F", "note": "The guest's element is taken as F₂ gas. Its own record lists a doubt.", "r²SCAN": 1.75, "r²SCAN+rVV10": 1.55, "PBEsol": 1.73, "RPBE": 2.24}, {"member": "P", "note": "The guest's element is taken as P₂ gas, which is not its standard state. In the lowest interstitial at least one of the host's atoms has left its own site, which may take a high barrier. The values assume that such an atom stays near, though it may go off altogether and leave the guest with a vacancy. By the quicker settings, the guest in the undisturbed crystal lies about 0.7 eV higher, and would have a higher solution energy, a stronger binding to vacancies and perhaps a lower barrier, by up to that much. Its own record lists a doubt.", "r²SCAN": -1.1, "r²SCAN+rVV10": -1.2, "PBEsol": -0.76, "RPBE": -0.48}, {"member": "S", "note": "The guest's element is taken as S₂ gas, which is not its standard state. Its own record lists a doubt.", "r²SCAN": 2.83, "r²SCAN+rVV10": 2.75, "PBEsol": 3.0, "RPBE": 3.18}, {"member": "Cl", "note": "The guest's element is taken as Cl₂ gas. In its lowest form the guest has taken a host atom's site, and pushed that atom out. Its own record lists a doubt.", "r²SCAN": 5.16, "r²SCAN+rVV10": 5.01, "PBEsol": 4.97, "RPBE": 5.3}, {"member": "Ar", "note": "The guest's element is taken as Ar gas. Its own record lists a doubt.", "r²SCAN": 8.67, "r²SCAN+rVV10": 8.6, "PBEsol": 8.19, "RPBE": 8.38}, {"member": "Br", "note": "The guest's element is taken as Br₂ gas, which is not its standard state. In its lowest form the guest has taken a host atom's site, and pushed that atom out. Its own record lists a doubt.", "r²SCAN": 6.78, "r²SCAN+rVV10": 6.62, "PBEsol": 6.41, "RPBE": 6.75}, {"member": "I", "note": "The guest's element is taken as I₂ gas, which is not its standard state. In its lowest form the guest has taken a host atom's site, and pushed that atom out. In the lowest interstitial at least one of the host's atoms has left its own site, which may take a high barrier. The values assume that such an atom stays near, though it may go off altogether and leave the guest with a vacancy. By the quicker settings, the guest in the undisturbed crystal lies about 1.1 eV higher, and would have a higher solution energy, a stronger binding to vacancies and perhaps a lower barrier, by up to that much. Its own record lists a doubt.", "r²SCAN": 6.75, "r²SCAN+rVV10": 6.5, "PBEsol": 6.57, "RPBE": 7.06}], "agreement": {"margin": 0.03, "all methods": {"on_each_member's_sign": {"agree": 12, "disagree": 0}, "on_each_pair's_order": {"agree": 64, "disagree": 1, "too_close_to_tell": 1}}, "r²SCAN+rVV10 against r²SCAN": {"on_each_member's_sign": {"agree": 12, "disagree": 0}, "on_each_pair's_order": {"agree": 65, "disagree": 0, "too_close_to_tell": 1}, "mean_difference": -0.0875, "mean_absolute_difference_as_percent_of_the_mean_size": 3.1, "mean_absolute_difference_in_changes_between_members_as_percent_of_their_mean_size": 3.1}, "PBEsol against r²SCAN": {"on_each_member's_sign": {"agree": 12, "disagree": 0}, "on_each_pair's_order": {"agree": 64, "disagree": 0, "too_close_to_tell": 2}, "mean_difference": -0.00917, "mean_absolute_difference_as_percent_of_the_mean_size": 7.2, "mean_absolute_difference_in_changes_between_members_as_percent_of_their_mean_size": 9.9}, "RPBE against r²SCAN": {"on_each_member's_sign": {"agree": 12, "disagree": 0}, "on_each_pair's_order": {"agree": 65, "disagree": 0, "too_close_to_tell": 1}, "mean_difference": 0.224, "mean_absolute_difference_as_percent_of_the_mean_size": 7.6, "mean_absolute_difference_in_changes_between_members_as_percent_of_their_mean_size": 6.9}}}, {"quantity": "the static migration barrier in the easiest direction, in eV", "methods_and_checks": [{"for": ["H"], "about": "Calculated in VASP, in an ideal crystal, at r²SCAN's structures, which began from learned potentials' searches. The other methods are single points. A check against measurements of hydrogen in compounds had too few cases for a verdict."}, {"for": ["He", "F", "P", "S", "Cl", "Ar", "Br", "I"], "about": "Calculated in VASP, in an ideal crystal, at r²SCAN's structures, which began from learned potentials' searches. The other methods are single points. We found no sound measurement for this sort of guest and host, so these values are unchecked."}, {"for": ["B", "C", "N"], "about": "Calculated in VASP, in an ideal crystal, at r²SCAN's structures, which began from learned potentials' searches. The other methods are single points. A check against measurements of B, C, N or O in compounds had too few cases for a verdict."}], "members": [{"member": "H", "note": "Its own record lists a doubt.", "r²SCAN": 0.9, "r²SCAN+rVV10": 0.89, "PBEsol": 0.76, "RPBE": 0.87}, {"member": "He", "note": "Its own record lists a doubt.", "r²SCAN": 0.08, "r²SCAN+rVV10": 0.09, "PBEsol": 0.07, "RPBE": 0.05}, {"member": "B", "note": "Its own record lists a doubt.", "r²SCAN": 1.37, "r²SCAN+rVV10": 1.37, "PBEsol": 1.33, "RPBE": 1.21}, {"member": "C", "note": "With vacancies in equilibrium, r²SCAN has at most about 10^-3 of the guests as interstitials at 400 °C. Its own record lists a doubt.", "r²SCAN": 1.03, "r²SCAN+rVV10": 1.04, "PBEsol": 0.92, "RPBE": 0.86}, {"member": "N", "note": "With vacancies in equilibrium, r²SCAN has at most about 10^-10 of the guests as interstitials at 400 °C. Its own record lists a doubt.", "r²SCAN": 1.38, "r²SCAN+rVV10": 1.37, "PBEsol": 1.3, "RPBE": 1.29}, {"member": "F", "note": "With vacancies in equilibrium, r²SCAN has at most about 10^-18 of the guests as interstitials at 400 °C. Its own record lists a doubt.", "r²SCAN": 0.15, "r²SCAN+rVV10": 0.16, "PBEsol": 0.13, "RPBE": 0.15}, {"member": "P", "note": "In the lowest interstitial at least one of the host's atoms has left its own site, which may take a high barrier. The values assume that such an atom stays near, though it may go off altogether and leave the guest with a vacancy. By the quicker settings, the guest in the undisturbed crystal lies about 0.7 eV higher, and would have a higher solution energy, a stronger binding to vacancies and perhaps a lower barrier, by up to that much. With vacancies in equilibrium, r²SCAN has at most about 10^-13 of the guests as interstitials at 400 °C. Its own record lists a doubt.", "r²SCAN": 1.73, "r²SCAN+rVV10": 1.76, "PBEsol": 1.81, "RPBE": 1.71}, {"member": "S", "note": "With vacancies in equilibrium, r²SCAN has at most about 10^-6 of the guests as interstitials at 400 °C. Its own record lists a doubt.", "r²SCAN": 1.71, "r²SCAN+rVV10": 1.62, "PBEsol": 1.09, "RPBE": 1.3}, {"member": "Cl", "note": "In its lowest form the guest has taken a host atom's site, and pushed that atom out. With vacancies in equilibrium, r²SCAN has at most about 10^-18 of the guests as interstitials at 400 °C. Its own record lists a doubt.", "r²SCAN": 0.99, "r²SCAN+rVV10": 0.87, "PBEsol": 0.61, "RPBE": 1.03}, {"member": "Ar", "note": "With vacancies in equilibrium, r²SCAN has at most about 10^-12 of the guests as interstitials at 400 °C. Its own record lists a doubt.", "r²SCAN+rVV10": 0.51, "PBEsol": 0.57, "RPBE": 1.09}, {"member": "Br", "note": "In its lowest form the guest has taken a host atom's site, and pushed that atom out. With vacancies in equilibrium, r²SCAN has at most about 10^-16 of the guests as interstitials at 400 °C. Its own record lists a doubt.", "r²SCAN+rVV10": 0.31, "PBEsol": 0.08, "RPBE": 0.49}, {"member": "I", "note": "In its lowest form the guest has taken a host atom's site, and pushed that atom out. In the lowest interstitial at least one of the host's atoms has left its own site, which may take a high barrier. The values assume that such an atom stays near, though it may go off altogether and leave the guest with a vacancy. By the quicker settings, the guest in the undisturbed crystal lies about 1.1 eV higher, and would have a higher solution energy, a stronger binding to vacancies and perhaps a lower barrier, by up to that much. With vacancies in equilibrium, r²SCAN has at most about 10^-18 of the guests as interstitials at 400 °C. Its own record lists a doubt.", "r²SCAN": 1.25, "r²SCAN+rVV10": 1.18, "PBEsol": 0.63, "RPBE": 0.85}]}, {"quantity": "log₁₀ of a lone interstitial's diffusivity in m²/s, in the fastest direction at 400 °C, by transition-state theory with the guest's own vibrations", "methods_and_checks": [{"for": ["H"], "about": "Calculated in VASP, in an ideal crystal, at r²SCAN's structures, which began from learned potentials' searches. The other methods are single points. A check against measurements of hydrogen in compounds had too few cases for a verdict."}, {"for": ["He", "F", "P", "S", "Cl", "Ar", "Br", "I"], "about": "Calculated in VASP, in an ideal crystal, at r²SCAN's structures, which began from learned potentials' searches. The other methods are single points. We found no sound measurement for this sort of guest and host, so these values are unchecked."}, {"for": ["B", "C", "N"], "about": "Calculated in VASP, in an ideal crystal, at r²SCAN's structures, which began from learned potentials' searches. The other methods are single points. A check against measurements of B, C, N or O in compounds had too few cases for a verdict."}], "members": [{"member": "H", "note": "Its own record lists a doubt.", "r²SCAN": -11.9, "r²SCAN+rVV10": -11.8, "PBEsol": -10.8, "RPBE": -11.6}, {"member": "He", "note": "Its own record lists a doubt.", "r²SCAN": -7.5, "r²SCAN+rVV10": -7.5, "PBEsol": -7.4, "RPBE": -7.2}, {"member": "B", "note": "Its own record lists a doubt.", "r²SCAN": -16.2, "r²SCAN+rVV10": -16.2, "PBEsol": -15.9, "RPBE": -15.1}, {"member": "C", "note": "With vacancies in equilibrium, r²SCAN has at most about 10^-3 of the guests as interstitials at 400 °C. Its own record lists a doubt.", "r²SCAN": -14.5, "r²SCAN+rVV10": -14.7, "PBEsol": -13.8, "RPBE": -13.4}, {"member": "N", "note": "With vacancies in equilibrium, r²SCAN has at most about 10^-10 of the guests as interstitials at 400 °C. Its own record lists a doubt.", "r²SCAN": -16.7, "r²SCAN+rVV10": -16.6, "PBEsol": -16.1, "RPBE": -16.1}, {"member": "F", "note": "With vacancies in equilibrium, r²SCAN has at most about 10^-18 of the guests as interstitials at 400 °C. Its own record lists a doubt.", "r²SCAN": -8.4, "r²SCAN+rVV10": -8.4, "PBEsol": -8.2, "RPBE": -8.4}, {"member": "P", "note": "In the lowest interstitial at least one of the host's atoms has left its own site, which may take a high barrier. The values assume that such an atom stays near, though it may go off altogether and leave the guest with a vacancy. By the quicker settings, the guest in the undisturbed crystal lies about 0.7 eV higher, and would have a higher solution energy, a stronger binding to vacancies and perhaps a lower barrier, by up to that much. With vacancies in equilibrium, r²SCAN has at most about 10^-13 of the guests as interstitials at 400 °C. Its own record lists a doubt.", "r²SCAN": -19.6, "r²SCAN+rVV10": -19.7, "PBEsol": -20.4, "RPBE": -19.5}, {"member": "S", "note": "With vacancies in equilibrium, r²SCAN has at most about 10^-6 of the guests as interstitials at 400 °C. Its own record lists a doubt.", "r²SCAN": -18.9, "r²SCAN+rVV10": -18.3, "PBEsol": -14.2, "RPBE": -15.9}, {"member": "Cl", "note": "In its lowest form the guest has taken a host atom's site, and pushed that atom out. With vacancies in equilibrium, r²SCAN has at most about 10^-18 of the guests as interstitials at 400 °C. Its own record lists a doubt.", "r²SCAN": -14.4, "r²SCAN+rVV10": -13.4, "PBEsol": -11.5, "RPBE": -14.7}, {"member": "Ar", "note": "With vacancies in equilibrium, r²SCAN has at most about 10^-12 of the guests as interstitials at 400 °C. Its own record lists a doubt.", "r²SCAN+rVV10": -11.5, "PBEsol": -12.0, "RPBE": -15.9}, {"member": "Br", "note": "In its lowest form the guest has taken a host atom's site, and pushed that atom out. With vacancies in equilibrium, r²SCAN has at most about 10^-16 of the guests as interstitials at 400 °C. Its own record lists a doubt.", "r²SCAN+rVV10": -9.5, "PBEsol": -7.8, "RPBE": -10.9}, {"member": "I", "note": "In its lowest form the guest has taken a host atom's site, and pushed that atom out. In the lowest interstitial at least one of the host's atoms has left its own site, which may take a high barrier. The values assume that such an atom stays near, though it may go off altogether and leave the guest with a vacancy. By the quicker settings, the guest in the undisturbed crystal lies about 1.1 eV higher, and would have a higher solution energy, a stronger binding to vacancies and perhaps a lower barrier, by up to that much. With vacancies in equilibrium, r²SCAN has at most about 10^-18 of the guests as interstitials at 400 °C. Its own record lists a doubt.", "r²SCAN": -16.6, "r²SCAN+rVV10": -16.1, "PBEsol": -12.0, "RPBE": -13.7}]}]}